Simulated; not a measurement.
{"property": "adsorption energy", "adsorbate": "RuCp2", "adsorbate_name": "bis(cyclopentadienyl)ruthenium", "adsorbate_formula": "C10H10Ru", "surface": "bare Re(0001)", "series": ["Adsorption of RuCp2 on the close-packed faces of bare metals, changing the metal"], "definition": "The energy of the slab with one adsorbate, less those of the relaxed clean slab and the free adsorbate, so that a negative one means binding. It has no zero-point, thermal or spin–orbit term.", "method": "Plane-wave PAW DFT, with a dipole correction and Gaussian smearing of 0.2 eV, extrapolated to none. r²SCAN+rVV10 relaxed the slabs at a cutoff of 570 eV with a shifted 2×2 mesh, and their energies are single points with a Γ-centred 3×3 mesh. rev-vdW-DF2 and vdW-DF2 each relaxed the lowest structure and its references again, with no search of its own (so a looser form may be lower in it) and with the slab scaled to its own lattice, at 510 eV (570 for vdW-DF2). The free adsorbate is in a box, at Γ with 0.01 eV of smearing, relaxed from a conformer that the learned potential OrbMol chose. The DFT code's cutoffs are the middle of a smooth edge, and its single points have its search for lower electronic states. The slab's runs have no spin, and that with the adsorbate was tested for a magnetic state.", "slab": "The slab was cut from the bulk crystal, with 4 atomic layers. The lowest 2 are held at the bulk's places. Its cell has 64 Re, and one adsorbate on one side, which is 0.95 per nm².", "search": "The learned potential PET-MAD with D3 and another learned potential proposed poses from 240 starts and 48 further moves. DFT took a few steps in 17 trials, and went on to relax 7. The search was for the whole molecule, and didn't look for its reactions, whose products may lie much lower. A further search with PET-MAD, from 80 more starts, let the molecule's ligands slip on its metal, and DFT's trials include its best whole poses. Starts were put in contact, so a barrier may lie between the gas and a structure here.", "known_errors": "Against 16 measured energies of NH₃ and small organic molecules on Cu, Ag, Au and Pt, r²SCAN+rVV10 failed our check. It missed them by 0.22 eV on average (31% of their mean), always binding too strongly, and changes between like cases by 0.22 eV (42%). The other methods' errors in the energies were 11% in rev-vdW-DF2, 34% in vdW-DF2 and 55% in RPBE (4 cases). None of those adsorbates had Ru. Against the RPA on its own structures, on Cu, Ru, Mo and TiN, r²SCAN+rVV10 bound molecules more strongly by 0.42 eV on average (44%, in 38 cases), and atoms and radicals by 0.45 eV (12%, in 17). rev-vdW-DF2 did so by 21% and 13%. In 70 random cases, two searches that were at least as thorough as this one differed by over 0.05 eV in five (by up to 1.2 eV, or about 50%), and in a sixth only one of them found a minimum with the molecule whole. So a lower structure is missed in a few per cent or more. In 25 cases, 1.3 to 2 times the area moved the energy by 0.02 eV on average (1%), and 0.19 at most. On ten metallic faces two more held layers moved CO's and O's energies by 0.06 eV on average (2%), and by 0.13 at most.", "notes": ["A ligand has slipped or loosened, so that 6 of the molecule's 10 Ru–C bonds are still near a normal length."], "doubts": ["Some of these results are doubtful; see the notes after them."], "adsorption_energy_eV": {"r²SCAN+rVV10": -2.64, "rev-vdW-DF2": -2.29, "vdW-DF2": -0.88}, "agreement": "The 3 functionals agree on the sign. They span 1.76 eV, or 67% of r²SCAN+rVV10's value.", "lower_product_from_another_start": {"about": "So in r²SCAN+rVV10 the whole adsorbate is at best metastable. The barrier to this wasn't calculated and may be high, and other products may lie lower.", "binding": "It is split into C10H8Ru (bonded to the surface's Re) and 2 × H (bonded to the surface's Re). Within the adsorbate 2 C–H bonds opened.", "energy_from_the_same_zero_eV": {"r²SCAN+rVV10": -2.91, "rev-vdW-DF2": -2.33, "vdW-DF2": -0.9}}, "in_r²SCAN+rVV10": {"geometry": {"about": "A bond here is a distance within 0.4 Å of the sum of two covalent radii, or 0.3 Å with H.", "binding": "Its Ru is bonded to 3 Re of the surface; 5 of its C are each bonded to 1 Re of the surface. Within the adsorbate 4 Ru–C bonds opened.", "bonds_to_the_surface": {"adsorbate Ru (which had bonds to 10 C) to surface Re": {"ang": [2.56, 2.57, 2.59], "bond_index_ICOBI": [0.57, 0.57, 0.55]}, "adsorbate C (which had bonds to 2 C, 1 H and 1 Ru) to surface Re": {"ang": [2.29, 2.29, 2.32, 2.33, 2.34], "bond_index_ICOBI": [0.37, 0.29, 0.35, 0.35, 0.33]}}, "height_of_its_lowest_Ru_over_the_outermost_Re_ang": 2.05, "its_most_changed_bonds_free_and_adsorbed_ang": {"Ru–C": [[2.178, 4.594], [2.177, 4.579], [2.178, 3.403], [2.177, 3.368]], "C–C": [[1.429, 1.508], [1.429, 1.504], [1.429, 1.481], [1.429, 1.417]], "C–H": [[1.079, 1.095], [1.079, 1.088], [1.079, 1.085], [1.079, 1.084]]}, "largest_move_in_the_slab_but_for_H_ang": {"Re": 0.17}, "shortest_distance_to_its_periodic_images_ang": 3.19}, "parts_of_the_energy_eV": {"straining_the_slab": 0.46, "straining_the_adsorbate": 6.09, "between_its_periodic_images_without_the_slab": -0.03, "joining_the_two_in_those_shapes": -9.16}, "rVV10's_term_within_the_whole_eV": -1.17, "bader_charges_e": {"net_on_the_adsorbate's_atoms": -0.83, "at_its_closest_bonds_before_and_after": {"adsorbate Ru (which had bonds to 10 C)": [0.67, 0.19], "adsorbate C (which had bonds to 2 C, 1 H and 1 Ru)": [-0.11, -0.17], "surface Re": [-0.08, 0.19]}}, "dipole_of_the_free_adsorbate_debye": 0.0, "work_function_clean_and_covered_eV": [5.11, 3.59], "d_band_centre_of_the_clean_site_from_the_fermi_level_eV": {"Re": -0.39}, "other_relaxed_structures": [{"binding": "Its Ru is bonded to 4 Re of the surface; 4 of its C are each bonded to 1 Re of the surface; 1 of its C is bonded to 2 Re of the surface; 1 of its C is bonded to 3 Re of the surface; 1 of its H is bonded to 1 Re of the surface. Within the adsorbate 6 Ru–C bonds opened.", "closest_bonds": ["adsorbate Ru (which had bonds to 10 C) to surface Re, 2.40 Å", "adsorbate Ru (which had bonds to 10 C) to surface Re, 2.52 Å"], "energy_from_the_same_zero_eV": -2.42}, {"binding": "1 of its C is bonded to 1 Re of the surface.", "closest_bonds": ["adsorbate C (which had bonds to 2 C, 1 H and 1 Ru) to surface Re, 2.66 Å"], "energy_from_the_same_zero_eV": -1.1}], "structure": {"about": "In Å, from the slab's nearest atom, with z along the outward normal.", "cell_ang": [[11.006, 0.0, 0.0], [-5.503, 9.532, 0.0], [0.0, 0.0, 28.0]], "adsorbate": ["Ru -4.23 0.78 1.99", "C -4.20 1.58 4.14", "C -4.91 0.34 4.14", "C -6.07 0.50 3.34", "C -6.09 1.85 2.88", "C -4.92 2.50 3.35", "H -3.26 1.78 4.63", "H -4.61 -0.57 4.63", "H -6.82 -0.25 3.14", "H -6.92 2.32 2.35", "H -4.65 3.53 3.15", "C -0.90 0.29 2.14", "C 0.08 -0.74 2.16", "C -0.61 -2.04 2.16", "C -2.02 -1.80 2.15", "C -2.27 -0.32 2.31", "H -0.72 1.30 2.51", "H 1.07 -0.61 2.59", "H -0.16 -2.93 2.58", "H -2.74 -2.51 2.56", "H -2.61 -0.13 3.33"], "nearest_atoms_of_the_slab": ["Re 0.00 0.00 0.00", "Re -2.75 -0.06 0.08", "Re -1.42 -2.46 0.02", "Re -6.89 2.34 -0.09", "Re -5.59 -0.09 -0.01", "Re -4.14 2.42 -0.01", "Re -1.41 2.38 -0.12", "Re 1.35 -2.43 -0.08", "Re -4.19 -2.42 -0.12", "Re 2.71 -0.03 -0.12", "Re -0.04 -4.80 -0.11", "Re 1.35 2.36 -0.09", "Re -2.79 -4.80 -0.09", "Re -6.93 -2.42 -0.09"]}}, "as_the_other_functionals_relaxed_it": {"rev-vdW-DF2": {"lattice_longer_by_percent": 0.5, "bond_from_its_Ru_to_Re_ang": 2.57}, "vdW-DF2": {"lattice_longer_by_percent": 3.0, "bond_from_its_Ru_to_Re_ang": 2.61}}, "orbital_levels_from_the_vacuum_eV": {"about": "An empty level within 1.2 eV of the vacuum is left out.", "r²SCAN+rVV10": {"free_adsorbate": {"highest_filled": -4.82}}}, "notes_on_the_results": {"doubts": ["It counts as whole, but has 4 Ru–C bonds stretched by over 18%, and so has gone part of the way to a reaction."]}, "runs_below": "They are those on the slab with its adsorbate, and any that ran out of memory. The references' had like inputs, and are left out with their warnings. The first steps were stopped after six on purpose, which the DFT code can call a failure.", "run_times": ["relaxations with a learned potential, and not DFT (85 atoms): 26 s on one shared H100.", "search for poses with the learned potential PET-MAD-S 1.6.0 and D3, 2 runs (85 atoms): 690 to 834 s each on 16 vCPUs (AMD EPYC, Intel Xeon).", "r²SCAN+rVV10 first steps from several poses in the DFT code, 5 runs (85 atoms): 384 to 2,613 s each on 8 vCPUs (AMD EPYC, Intel Xeon).", "r²SCAN+rVV10 relaxation, 7 runs (85 atoms): 330 to 1,811 s each on 8 vCPUs (Intel Xeon).", "r²SCAN+rVV10 single point (85 atoms): 917 s on 16 vCPUs (AMD EPYC).", "r²SCAN+rVV10 single point, 3 runs (85 atoms): 680 to 810 s each on 8 vCPUs (Intel Xeon).", "rev-vdW-DF2 relaxation, 2 runs (85 atoms): 299 to 821 s each on 8 vCPUs (AMD EPYC, Intel Xeon).", "rev-vdW-DF2 single point, 2 runs (85 atoms): 91 to 145 s each on 8 vCPUs (AMD EPYC, Intel Xeon).", "vdW-DF2 relaxation, 2 runs (85 atoms): 742 to 1,018 s each on 8 vCPUs (AMD EPYC, Intel Xeon).", "vdW-DF2 single point, 2 runs (85 atoms): 176 to 273 s each on 8 vCPUs (Intel Xeon)."]}